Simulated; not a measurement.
{"formula": "Cu2MgAlSe4", "space_group": "I-42m", "property": "relaxed structure and formation energy", "method": {"name": "r²SCAN", "program": "dft", "known_error": "On compounds other than oxides and halides in our tests, it missed measured formation enthalpies by 0.06 eV per atom and volumes by 1.6% on average. Its competing phases and elements may have used any of our builds. Put on one zero, their energies agreed within 0.13 meV per atom in nine of ten, but about one magnetic run in fifty ended in another state."}, "notes": ["A learned potential took the relaxation's first steps, and DFT finished it. No distortion of lower symmetry was looked for, except any that an order of spins or orbitals brings, so the crystal may be unstable against one.", "The hull is built from a list of measured and predicted phases of these elements, in the same method. Most of those were relaxed by a learned potential and then loosely by DFT, which in a few left the potential's cell as it was.", "In our tests the cohesive energies of 22 transition metals missed by 0.4 eV per atom on average, and a compound carries its elements' errors in proportion.", "The states at the Fermi level are averaged over about 0.1 eV.", "The formation energy is relative to fcc Cu, hcp Mg, fcc Al and trigonal Se.", "Our list of phases has no other structure of this formula, so none was compared."], "caution": "Some of these results are doubtful; see the notes after them.", "values": {"formation_energy_eV_per_atom": -0.765, "energy_above_hull_meV_per_atom": 33, "cohesive_energy_eV_per_atom": 3.67, "band_gap_eV": 0.0, "states_at_fermi_level_per_eV_per_atom": 0.66, "unenhanced_sommerfeld_coefficient_mJ_per_K2_per_mol_of_atoms": 1.54, "density_g_per_cm3": 4.56, "volume_Å3_per_atom": 22.5, "magnetic_order": "ferromagnetic", "kind_of_order_is_decided_in_this_method": false, "net_moment_μB_per_formula_unit": 0.58, "dimensions_of_bonding": 3, "is_polar": false, "nearest_neighbours_Å": {"Al–Se": 2.4, "Cu–Se": 2.41, "Mg–Se": 2.56}, "neighbours": {"Cu": "4 Se at 2.41 Å [CuSe₄ tetrahedron]", "Mg": "4 Se at 2.56 Å [MgSe₄ tetrahedron]", "Al": "4 Se at 2.40 Å [AlSe₄ tetrahedron, angles 104 to 112°]", "Se": "1 Al at 2.40 Å, 2 Cu at 2.41 Å and 1 Mg at 2.56 Å"}, "shortest_distances_of_other_pairs_Å": {"Cu–Cu": 3.99, "Mg–Al": 3.99, "Cu–Mg": 3.99, "Cu–Al": 3.99}, "lowest_mixture_of_other_formulas": [{"formula": "Cu2AlSe3", "space_group": "Cc", "share_of_atoms": 0.75, "formation_energy_eV_per_atom": -0.573, "structure_is_from": "OQMD"}, {"formula": "MgSe", "space_group": "P6_3mc", "share_of_atoms": 0.25, "formation_energy_eV_per_atom": -1.473, "structure_is_from": "the Materials Project"}], "energy_above_that_mixture_meV_per_atom": 33}, "structure": {"cell": {"a": 5.645, "c": 11.297}, "sites": [["Cu", "4d", 0, 0.5, 0.25], ["Mg", "2a", 0, 0, 0], ["Al", "2b", 0, 0, 0.5], ["Se", "8i", 0.2376, 0.2376, 0.3698]], "relaxed_in": "r²SCAN", "before_relaxation": {"source": "a calculated one from the Alexandria database", "space_group": "I-42m", "cell": {"a": 5.698, "c": 11.391}, "sites": [["Cu", "4d", 0, 0.5, 0.25], ["Mg", "2a", 0, 0, 0], ["Al", "2b", 0, 0, 0.5], ["Se", "8i", 0.2376, 0.2376, 0.3696]]}}, "notes_on_the_results": {"notes": ["Through its 4 Se, Cu shares corners with 4 Cu (Cu–Se–Cu 112°), 4 Mg and 4 Al. Through its 4 Se, Mg shares corners with 8 Cu and 4 Al. Through its 4 Se, Al shares corners with 8 Cu and 4 Mg.", "The MgSe in the mixture lies 11 meV per atom below a measured form, which is in space group Fm-3m (COD 9008673).", "The magnetic order is undecided, since the lowest states are too close to rank with confidence. DFT often gives a metal weak moments that the real one lacks, so this one's may not be real."]}, "run_times": {"relaxation_and_ground_state": ["The learned potential PET-MAD, first guess at the structure, which DFT may not use (8 atoms): 16 s on 4 vCPUs (AMD EPYC).", "r²SCAN single point, 10 runs: from 10 s (8 atoms, 200 k-points, light settings) to 47 s (8 atoms, 600 k-points, spin-polarised) on 4 vCPUs (AMD EPYC), summing to 3.9 min.", "r²SCAN single point, 2 runs (16 atoms, 128 k-points, spin-polarised, light settings): 16 to 32 s each on 16 vCPUs (AMD EPYC).", "r²SCAN relaxation (8 atoms, 200 k-points, spin-polarised, 4 steps): 16 s on 16 vCPUs (AMD EPYC).", "r²SCAN single point with band energies (8 atoms, 600 k-points, bands at 114 k-points, spin-polarised): 25 s on 16 vCPUs (AMD EPYC).", "r²SCAN single point with band energies (8 atoms, 600 k-points, bands at 3 k-points, spin-polarised): 55 s on 4 vCPUs (AMD EPYC).", "Together these used 44 vCPU-minutes."]}}